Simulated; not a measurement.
{"formula": "Pd5AlSn", "space_group": "P4/mmm", "property": "electric field gradients and quadrupole couplings", "method": {"name": "r²SCAN", "program": "our DFT code", "known_error": "In our tests on 74 crystals, 83 quadrupole couplings of various elements lay typically 10% from the measured ones, and within 25% four times in five, though small ones can be far off."}, "notes": ["The gradients are for atoms at rest. Vzz is the tensor's principal value of largest size. A coupling is the size of eQVzz/h, for the isotope's tabulated quadrupole moment Q (Stone, IAEA, INDC(NDS)-0833, 2021). A site's number counts its element's sites in the structure's order.", "Spin–orbit coupling is left out, which can move the gradients at and beside Sn. In our tests it moved some heavy elements' by next to nothing, and Bi's in Bi₂Se₃ by over half."], "caution": "Some of these results are doubtful; see the notes after them.", "values": {"sites": {"Pd1": {"Vzz_1e21_V_per_m2": -7.16, "asymmetry": 0.0, "isotope": "105Pd", "quadrupole_coupling_size_MHz": 114, "highest_NQR_line_MHz": 34.3}, "Pd2": {"Vzz_1e21_V_per_m2": -4.22, "asymmetry": 0.17, "isotope": "105Pd", "quadrupole_coupling_size_MHz": 67.4, "highest_NQR_line_MHz": 20.1}, "Al": {"Vzz_1e21_V_per_m2": -0.37, "asymmetry": 0.0, "Vzz_axis": "along c", "isotope": "27Al", "quadrupole_coupling_size_MHz": 1.32, "highest_NQR_line_MHz": 0.395}, "Sn": {"Vzz_1e21_V_per_m2": -3.07, "asymmetry": 0.0}}}, "structure": {"cell": {"a": 4.049, "c": 6.858}, "sites": [["Pd", "1a", 0, 0, 0], ["Pd", "4i", 0, 0.5, 0.2863], ["Al", "1b", 0, 0, 0.5], ["Sn", "1c", 0.5, 0.5, 0]], "relaxed_in": "r²SCAN", "starting_structure": "a calculated one from the Alexandria database"}, "ground_state": {"method": "r²SCAN", "program": "our DFT code", "energy_above_hull_meV_per_atom": 79, "magnetic_order": "none"}, "notes_on_the_results": {"notes": ["By Löwdin's projections, Al's p orbital along the axis of Vzz holds 0.77 electrons, and the two across it 0.70 each on average. These counts move charge from anions to cations, so they compare only between sites with like neighbours, and to about 0.03 electron. In our tests an imbalance of under 0.2 electron followed the gradient poorly.", "The gradient at Pd1 and Pd2 is what is left of large parts that cancel. In our repeats of gradients over 0.3 × 10²¹ V/m² that passed our other checks, our DFT code's and VASP's sizes differed by over a quarter at 3 of 36 sites of Pd and 12 of 55 of Pt.", "At Pd1, Pd2 and Sn, a coarser mesh of k-points may change the gradient by up to a quarter, or by 0.04 × 10²¹ V/m² where it is small."]}, "run_times": {"this_property": ["Our DFT code, r²SCAN single point with electric field gradients (7 atoms, 3,468 k-points): 11 s on 16 vCPUs (AMD EPYC).", "Our DFT code, r²SCAN single point with electric field gradients (7 atoms, 1,690 k-points): 42 s on 4 vCPUs (Intel Xeon).", "Our DFT code, r²SCAN single point (7 atoms, 720 k-points): 21 s on 4 vCPUs (Intel Xeon).", "Together these used 7.1 vCPU-minutes."]}}